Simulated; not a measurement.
{"formula": "Ca3Cu2Zn", "space_group": "P4/mmm", "property": "orbital make-up of the electronic states", "method": {"name": "r²SCAN, with Löwdin's projections of the states", "program": "our DFT code", "known_error": "In our tests on 61 crystals, our DFT code and VASP agreed within 0.05 eV on a centre and 1 point on a share nine times in ten, but another choice of orbitals often changes a share by 10 to 60% of itself, and typically moves a centre by 0.1 eV, or by 0.3 for an early metal's d and 0.7 for a metal's p."}, "notes": ["Our DFT code projects the states on free atoms' orbitals, made orthogonal by Löwdin's method, and our own script averages over energy, so counts and shares are approximate.", "A shell's centre is the mean energy of the middle 80% of its filled states, over all its element's atoms, and its marks are the means around their 10% and 90% points. Its count includes its share of the bonds, so a formally empty shell has one too.", "In our tests against measurement (in arXiv:1505.05245 and arXiv:2007.11150), r²SCAN put the d states of Zn and Cd 1.6 to 3.2 eV too high.", "Energies are from the Fermi level, and states are counted down to −12 eV, or −17 for Zn 3d. A shell may have gaps between its marks, so its centre is a mean and needn't be a level. Weight in a distant band can pull a mark far out, and the centre too.", "Densities of states are of both spins, and are converged to about 5%, except beside narrow peaks and in dips. Those at the Fermi level are averaged over about 0.1 eV, so beside a steep edge they take in its tail.", "The empty d shell of Ca is projected on for the shares, and not for the counts.", "The d shell of Ca is wide enough to take in part of the neighbours' states, so its weight at the Fermi level can be too high."], "caution": "Some of these results are doubtful; see the notes after them.", "values": {"filled_shells": {"Cu 3d": {"electrons_per_atom": 9.9, "centre_eV": -2.78, "lower_mark_eV": -3.0, "upper_mark_eV": -2.5}, "Zn 3d": {"electrons_per_atom": 10.0, "centre_eV": -7.23, "lower_mark_eV": -7.3, "upper_mark_eV": -7.2}}, "states_at_the_fermi_level_per_eV_per_atom": 0.8, "mean_states_per_eV_per_atom_in_ranges_from_the_fermi_level": {"−1.5 to 0 eV": 0.42, "−0.3 to 0 eV": 0.77, "0 to 0.3 eV": 0.69, "0 to 1.5 eV": 0.57}, "shares_at_the_fermi_level_percent": {"Ca 3d": 51, "Cu 3d": 3, "the rest": 46}, "states_at_the_fermi_level_per_eV_per_atom_of_its_element": {"Ca 3d": 0.82, "Cu 3d": 0.069, "Zn 3d": 0.007}}, "structure": {"cell": {"a": 3.564, "c": 10.775}, "sites": [["Ca", "1a", 0, 0, 0], ["Ca", "2g", 0, 0, 0.3265], ["Cu", "2h", 0.5, 0.5, 0.1631], ["Zn", "1d", 0.5, 0.5, 0.5]], "relaxed_in": "r²SCAN", "starting_structure": "a guess, made by putting other elements into a structure that a learned potential had relaxed, and scaling its cell"}, "ground_state": {"method": "r²SCAN", "program": "our DFT code", "energy_above_hull_meV_per_atom": 96, "magnetic_order": "none"}, "notes_on_the_results": {"notes": ["Within 1.5 eV of the Fermi level the density of states, per eV and atom and averaged over about 0.1 eV, is highest (0.85) at −0.10 eV. Within 1.5 eV of the Fermi level it is lowest (0.23) at −1.35 eV.", "The rest of the states lies in shells that aren't named, such as most elements' outer s, or in no orbital, as between the atoms. At the Fermi level it is so large that the named shells are a poor description. Most metals' empty p shells aren't projected on, so their neighbours' counts and shares take in part of that weight."]}, "run_times": {"this_property": ["Our DFT code, r²SCAN single point with density of states, 2 runs (6 atoms, 400 k-points, 1,944-point k-mesh for the density of states): 32 to 72 s each on 4 vCPUs (Intel Xeon).", "Of these, the runs added for the analysis of the shells (methods run: r²SCAN) used 4.8 vCPU-minutes.", "Of these, the runs added for the analysis of the Fermi level (methods run: r²SCAN) used 2.1 vCPU-minutes.", "A calculation may also rest on runs that weren't added for it."]}}